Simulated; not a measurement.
{"formula": "Mg2ScTaN4", "space_group": "P2/m", "property": "orbital make-up of the electronic states", "method": {"name": "r²SCAN, with Löwdin's projections of the states", "program": "our DFT code", "known_error": "In our tests on 61 crystals, our DFT code and VASP agreed within 0.05 eV on a centre and 1 point on a share nine times in ten, but another choice of orbitals often changes a share by 10 to 60% of itself, and typically moves a centre by 0.1 eV, or by 0.3 for an early metal's d and 0.7 for a metal's p."}, "notes": ["Our DFT code projects the states on free atoms' orbitals, made orthogonal by Löwdin's method, and our own script averages over energy, so counts and shares are approximate.", "A shell's centre is the mean energy of the middle 80% of its filled states, over all its element's atoms, and its marks are the means around their 10% and 90% points. Its count includes its share of the bonds, so a formally empty shell has one too.", "What a shell has below the lowest energy that is counted, as in the 2s bands of N, O and F, is left out, so its count can be short.", "Energies are from the valence-band top, and states are counted down to −12 eV. A shell may have gaps between its marks, so its centre is a mean and needn't be a level. Weight in a distant band can pull a mark far out, and the centre too.", "The shares of the highest filled and the lowest empty state are means over any states that are degenerate with them. Those within 0.3 eV can differ, since a flatter band nearby can outweigh that state.", "The rest of the states lies in shells that aren't named, such as most elements' outer s, or in no orbital, as between the atoms. Most metals' empty p shells aren't projected on, so their neighbours' counts and shares take in part of that weight.", "The d shell of Sc is wide enough to take in part of the neighbours' states, so its weight in the filled states can be too high.", "These states are calculated without spin–orbit coupling, which would split Ta 5d."], "structure": {"cell": {"a": 5.36, "b": 3.119, "c": 5.409, "beta": 109.32}, "sites": [["Mg", "1a", 0, 0, 0], ["Mg", "1f", 0, 0.5, 0.5], ["Sc", "1e", 0.5, 0.5, 0], ["Ta", "1g", 0.5, 0, 0.5], ["N", "2m", 0.265, 0, 0.7409], ["N", "2n", 0.2662, 0.5, 0.2662]], "relaxed_in": "r²SCAN", "starting_structure": "a calculated one from the Alexandria database"}, "values": {"filled_shells": {"Sc 3d": {"electrons_per_atom": 1.4, "centre_eV": -2.84, "lower_mark_eV": -5.1, "upper_mark_eV": -1.3}, "Ta 5d": {"electrons_per_atom": 2.7, "centre_eV": -4.05, "lower_mark_eV": -5.5, "upper_mark_eV": -2.1}, "N 2p": {"electrons_per_atom": 4.5, "centre_eV": -2.76, "lower_mark_eV": -5.0, "upper_mark_eV": -1.0}}, "shares_within_0.3_eV_of_the_valence_band_top_percent": {"N 2p": 95, "Ta 5d": 1, "Sc 3d": 1, "the rest": 3}, "shares_within_0.3_eV_of_the_conduction_band_bottom_percent": {"Ta 5d": 61, "N 2p": 19, "Sc 3d": 10, "the rest": 10}, "shares_of_the_highest_filled_state_percent": {"N 2p": 98, "the rest": 2}, "shares_of_the_lowest_empty_state_percent": {"Ta 5d": 64, "N 2p": 14, "Sc 3d": 11, "the rest": 11}}, "ground_state": {"method": "r²SCAN", "program": "our DFT code", "energy_above_hull_meV_per_atom": 24, "magnetic_order": "none"}, "notes_on_the_results": {"notes": ["The remaining notes are on the crystal's structure and ground state.", "At its size, the gap in r²SCAN is typically 20 to 40% too narrow, by our tests, and can be under half the real one."]}, "run_times": {"this_property": ["Our DFT code, r²SCAN single point with density of states (8 atoms, 324 k-points, 2,178-point k-mesh for the density of states): 15 s on 16 vCPUs (AMD EPYC)."]}}